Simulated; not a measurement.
{"material": "amorphous Ta₀.₈Ba₀.₂O₂.₂ on SiGe₃", "family": "amorphous insulators on silicon, germanium and other cubic channels", "design": {"channel": "SiGe3", "host": "Ta", "guest": "Ba", "share": 0.2, "nitrogen": 0}, "what": "one periodic stack of amorphous Ta₀.₈Ba₀.₂O₂.₂ and SiGe₃(001), with two interfaces", "formula": "Ba7Ta28Ge64O93Si24", "method": "A stack is periodic, with two abrupt interfaces on SiGe₃(001), and has no native oxide, interlayer, hydrogen or fixed charge. The insulator has just enough extra anions to take the electrons of the faces' cut bonds. The channel is an unstrained, ordered cell of eight atoms, and not a random alloy. The insulator was melted and quenched between the faces by the learned potential PET-MAD, with every mass set to 25 u, under restraints that keep the channel whole, its back bonds free of anions, the anions apart and the film unpolarised. Then r²SCAN relaxed it for up to about eight steps at one k-point, with the channel's inner planes held, and lined up the two sides by the potentials at their atoms. The insulator's edges are medians over 6 cells of the glass alone, which PET-MAD quenched and r²SCAN relaxed. They are from PBE0 with 1/ε∞ of exact exchange, in one snapshot of PET-MAD's zero-point and 300 K vibrations. The channel's edges are HSE06's at r²SCAN's lattice, with the valence edge raised as spin–orbit coupling raises r²SCAN's. The code is our DFT code, but for the channel's lattice and spin–orbit shift and the glass's ε∞, which are VASP's.", "check_against_measurements": {"summary": "This method failed its check, against internal photoemission from one group on 12 channels and photoemission from seven groups on silicon. Between channels, a change in the insulator's conduction edge over the channel's valence edge was 0.68 eV off (root mean square), where 0.5 was allowed and predicting no change gives 0.70. A change of insulator was 0.69 eV off for electrons, against 0.64, and 0.87 for holes, against 0.92. Without silica, both were about twice as far off as predicting no change. Against internal photoemission, the conduction edges of insulators other than silica lay 0.5 eV too low on silicon, on average, and 0.5 eV too high on germanium. Barriers for holes were 0.7 eV too high on average, and Al₂O₃'s and HfO₂'s on silicon 0.9 to 2.3 eV too high. Nine of the alloy channels weren't compared, SiGe among them. The channel's gap, which the barrier for electrons subtracts, is unchecked, as are the density, the permittivity and the bonds.", "properties": {}}, "caveats": ["The potential feels no long-range field, and it sets where the ions near the interface end up, and so the interface's dipole. Melting eight pairs again in r²SCAN moved their mean barriers by up to 0.7 eV, and the standard errors leave that out.", "A stack has a gap if r²SCAN gives it over 0.3 eV at its one k-point. The others are averaged in, and the mean is unsound if they are the majority.", "By our own rule, a cell is partly crystallised if its cations' strongest Bragg peak is over half a perfect crystal's. Glassy ones have 0.15 to 0.4 of it, and some lie between.", "The hybrid's gaps of these glasses can miss those of real films by about 2 eV either way. Silica's is 9.9 eV against a measured 8.9 (Afanas'ev and Stesmans, 2000)."], "this_stack": {"electron_barrier_ev": 0.81, "hole_barrier_ev": 4.075, "r2scan_gap_at_one_k_point_ev": 1.197}, "mean_of_all_stacks": {"electron_barrier_ev": 1.442, "hole_barrier_ev": 3.443, "percent_with_a_gap": 100.0}, "partly_crystallised": false, "strongest_bragg_peak_of_the_cations": 0.244, "mean_atom_of_the_channel_faces": {"bonds_to_insulator_anions": 2.125, "bonds_to_insulator_cations": 0.0, "bonds_along_the_face": 0.0, "share_with_under_four_bonds": 0.0}, "largest_force_left_ev_angstrom": 0.82, "quench_ps": 13.8, "structure_from_learned_potential": {"lattice_angstrom": [[11.229, 0.0, 0.0], [0.0, 11.229, 0.0], [0.0, 0.0, 32.867]], "sites_fractional": [["Ge", 0.0284, 0.0103, 0.4222], ["Ge", 0.2365, 0.2132, 0.4139], ["Ge", 0.9807, 0.4893, 0.4242], ["Ge", 0.2585, 0.78, 0.4269], ["Ge", 0.4916, 0.9633, 0.4362], ["Ge", 0.7702, 0.2834, 0.4224], ["Ge", 0.5273, 0.5012, 0.4322], ["Ge", 0.7354, 0.719, 0.4282], ["Ge", 0.3903, 0.0994, 0.3807], ["Ge", 0.3759, 0.6208, 0.3911], ["Ge", 0.8707, 0.1202, 0.3865], ["Ge", 0.8673, 0.6191, 0.3801], ["Si", 0.1267, 0.3767, 0.3836], ["Si", 0.1319, 0.8769, 0.3778], ["Si", 0.6276, 0.3825, 0.3805], ["Si", 0.6304, 0.8716, 0.3888], ["Si", 0.2527, 0.9986, 0.3383], ["Si", 0.2516, 0.5018, 0.3442], ["Si", 0.7462, 0.9959, 0.3443], ["Si", 0.7475, 0.499, 0.3386], ["Ge", 0.9982, 0.2494, 0.3428], ["Ge", 0.9987, 0.7496, 0.3414], ["Ge", 0.5002, 0.2498, 0.3421], ["Ge", 0.5015, 0.7498, 0.3452], ["Ge", 0.1264, 0.1236, 0.299], ["Ge", 0.3736, 0.3764, 0.299], ["Ge", 0.1264, 0.6236, 0.299], ["Ge", 0.3736, 0.8764, 0.299], ["Ge", 0.6264, 0.1236, 0.299], ["Ge", 0.8736, 0.3764, 0.299], ["Ge", 0.6264, 0.6236, 0.299], ["Ge", 0.8736, 0.8764, 0.299], ["Ge", 0.0014, 0.9986, 0.2553], ["Ge", 0.2486, 0.2514, 0.2553], ["Ge", 0.0014, 0.4986, 0.2553], ["Ge", 0.2486, 0.7514, 0.2553], ["Ge", 0.5014, 0.9986, 0.2553], ["Ge", 0.7486, 0.2514, 0.2553], ["Ge", 0.5014, 0.4986, 0.2553], ["Ge", 0.7486, 0.7514, 0.2553], ["Ge", 0.3736, 0.1236, 0.2126], ["Ge", 0.3736, 0.6236, 0.2126], ["Ge", 0.8736, 0.1236, 0.2126], ["Ge", 0.8736, 0.6236, 0.2126], ["Si", 0.1264, 0.3764, 0.2126], ["Si", 0.1264, 0.8764, 0.2126], ["Si", 0.6264, 0.3764, 0.2126], ["Si", 0.6264, 0.8764, 0.2126], ["Si", 0.2486, 0.9986, 0.1708], ["Si", 0.2486, 0.4986, 0.1708], ["Si", 0.7486, 0.9986, 0.1708], ["Si", 0.7486, 0.4986, 0.1708], ["Ge", 0.0014, 0.2514, 0.1708], ["Ge", 0.0014, 0.7514, 0.1708], ["Ge", 0.5014, 0.2514, 0.1708], ["Ge", 0.5014, 0.7514, 0.1708], ["Ge", 0.1264, 0.1236, 0.1281], ["Ge", 0.3736, 0.3764, 0.1281], ["Ge", 0.1264, 0.6236, 0.1281], ["Ge", 0.3736, 0.8764, 0.1281], ["Ge", 0.6264, 0.1236, 0.1281], ["Ge", 0.8736, 0.3764, 0.1281], ["Ge", 0.6264, 0.6236, 0.1281], ["Ge", 0.8736, 0.8764, 0.1281], ["Ge", 0.0026, 0.9954, 0.0831], ["Ge", 0.2475, 0.256, 0.0851], ["Ge", 0.0009, 0.5025, 0.0829], ["Ge", 0.2466, 0.7551, 0.081], ["Ge", 0.5041, 0.9957, 0.0842], ["Ge", 0.7502, 0.2546, 0.08], ["Ge", 0.508, 0.4998, 0.0813], ["Ge", 0.7513, 0.7492, 0.0866], ["Ge", 0.3747, 0.1278, 0.0449], ["Ge", 0.3847, 0.6344, 0.0397], ["Ge", 0.8704, 0.1114, 0.0396], ["Ge", 0.8516, 0.6083, 0.0421], ["Si", 0.1361, 0.3865, 0.0405], ["Si", 0.1252, 0.882, 0.0352], ["Si", 0.6449, 0.3943, 0.0324], ["Si", 0.6516, 0.8898, 0.0452], ["Si", 0.2407, 0.0401, 0.9975], ["Si", 0.2913, 0.4829, 0.0002], ["Si", 0.7866, 0.9945, 0.9826], ["Si", 0.6952, 0.5205, 0.9717], ["Ge", 0.025, 0.2297, 0.0053], ["Ge", 0.9581, 0.7607, 0.0008], ["Ge", 0.4899, 0.2653, 0.0009], ["Ge", 0.5388, 0.7557, 0.0027], ["O", 0.5973, 0.8156, 0.827], ["Ta", 0.718, 0.2125, 0.7886], ["O", 0.4976, 0.414, 0.4772], ["Ta", 0.685, 0.748, 0.7348], ["O", 0.8335, 0.5452, 0.9573], ["Ba", 0.0606, 0.263, 0.5125], ["Ba", 0.1225, 0.1254, 0.8118], ["O", 0.0064, 0.3652, 0.7492], ["O", 0.5935, 0.2166, 0.538], ["O", 0.0179, 0.5776, 0.4669], ["Ta", 0.935, 0.2323, 0.7166], ["O", 0.4119, 0.5225, 0.7216], ["O", 0.537, 0.7604, 0.5617], ["O", 0.5111, 0.7518, 0.7327], ["O", 0.15, 0.1144, 0.5612], ["Ta", 0.216, 0.8179, 0.8087], ["Ba", 0.697, 0.6681, 0.617], ["O", 0.2807, 0.7287, 0.706], ["O", 0.8724, 0.1748, 0.7705], ["O", 0.4422, 0.0658, 0.8886], ["O", 0.6366, 0.4499, 0.9331], ["O", 0.2118, 0.937, 0.772], ["O", 0.2725, 0.3055, 0.9135], ["Ta", 0.3031, 0.0745, 0.5762], ["O", 0.3327, 0.262, 0.4536], ["O", 0.7504, 0.6931, 0.6898], ["O", 0.355, 0.225, 0.5322], ["O", 0.6291, 0.9394, 0.9035], ["O", 0.0037, 0.9148, 0.4638], ["O", 0.8414, 0.4665, 0.8826], ["Ta", 0.4757, 0.1797, 0.7274], ["O", 0.4261, 0.1541, 0.6061], ["O", 0.0157, 0.6941, 0.9543], ["Ba", 0.2416, 0.7898, 0.9287], ["Ta", 0.7182, 0.0987, 0.4951], ["O", 0.869, 0.1277, 0.5142], ["O", 0.4723, 0.3837, 0.6051], ["O", 0.7071, 0.0892, 0.831], ["O", 0.8897, 0.3704, 0.445], ["O", 0.6803, 0.2472, 0.4655], ["O", 0.5057, 0.3452, 0.8681], ["Ta", 0.5736, 0.2404, 0.5944], ["Ta", 0.9094, 0.7236, 0.8202], ["O", 0.1036, 0.56, 0.7102], ["Ta", 0.2021, 0.472, 0.9057], ["O", 0.1432, 0.6695, 0.628], ["O", 0.4795, 0.3385, 0.7693], ["O", 0.2575, 0.5418, 0.9551], ["Ta", 0.0941, 0.5044, 0.7631], ["O", 0.9781, 0.5777, 0.7966], ["Ba", 0.2351, 0.7603, 0.5658], ["O", 0.5357, 0.8463, 0.4771], ["O", 0.4357, 0.5531, 0.801], ["O", 0.9426, 0.2733, 0.9609], ["O", 0.3267, 0.1369, 0.738], ["O", 0.5862, 0.1252, 0.7674], ["O", 0.3788, 0.96, 0.5403], ["O", 0.8837, 0.5321, 0.6054], ["O", 0.6997, 0.3593, 0.6033], ["Ta", 0.6872, 0.4163, 0.8779], ["O", 0.3278, 0.0075, 0.959], ["O", 0.7475, 0.9147, 0.6359], ["O", 0.0136, 0.7693, 0.5366], ["Ta", 0.882, 0.1948, 0.915], ["O", 0.912, 0.3366, 0.6707], ["O", 0.6248, 0.6453, 0.9767], ["O", 0.0468, 0.4238, 0.917], ["Ta", 0.5059, 0.003, 0.9413], ["O", 0.5278, 0.0668, 0.6879], ["Ta", 0.5003, 0.6734, 0.8398], ["O", 0.6422, 0.029, 0.9751], ["Ta", 0.3755, 0.6649, 0.7501], ["Ta", 0.6887, 0.9355, 0.8514], ["O", 0.0412, 0.8075, 0.8071], ["O", 0.8208, 0.1194, 0.6892], ["O", 0.4882, 0.1943, 0.9483], ["O", 0.2615, 0.4355, 0.6601], ["O", 0.2102, 0.6455, 0.778], ["O", 0.6222, 0.5663, 0.8555], ["Ta", 0.3646, 0.3853, 0.8122], ["Ta", 0.2235, 0.6029, 0.6685], ["O", 0.7075, 0.3429, 0.8221], ["O", 0.741, 0.0073, 0.4516], ["O", 0.1222, 0.1305, 0.4418], ["O", 0.6964, 0.9135, 0.7201], ["O", 0.845, 0.0487, 0.9394], ["O", 0.1806, 0.7486, 0.4727], ["Ta", 0.9527, 0.5737, 0.9161], ["O", 0.838, 0.8772, 0.8454], ["O", 0.5107, 0.0835, 0.4752], ["O", 0.6733, 0.9823, 0.5392], ["O", 0.2591, 0.9591, 0.613], ["O", 0.5963, 0.4945, 0.6752], ["O", 0.3854, 0.7694, 0.8007], ["O", 0.1357, 0.1302, 0.9823], ["O", 0.8437, 0.861, 0.9813], ["Ta", 0.5847, 0.4433, 0.7306], ["O", 0.4095, 0.6929, 0.883], ["O", 0.3414, 0.9106, 0.4393], ["O", 0.474, 0.3125, 0.6904], ["O", 0.2279, 0.3999, 0.78], ["O", 0.2195, 0.8921, 0.8573], ["O", 0.482, 0.8425, 0.9593], ["O", 0.2889, 0.47, 0.8561], ["Ba", 0.2383, 0.9743, 0.6938], ["O", 0.699, 0.3181, 0.7378], ["Ta", 0.432, 0.452, 0.6543], ["Ta", 0.8623, 0.3779, 0.6169], ["Ta", 0.46, 0.2496, 0.4913], ["O", 0.0631, 0.1425, 0.709], ["O", 0.6669, 0.1322, 0.6227], ["Ta", 0.6948, 0.0201, 0.6741], ["O", 0.982, 0.172, 0.8726], ["O", 0.3837, 0.3786, 0.988], ["O", 0.9441, 0.2812, 0.5816], ["O", 0.6369, 0.6069, 0.4474], ["O", 0.6484, 0.5729, 0.7552], ["O", 0.8962, 0.6791, 0.8755], ["O", 0.7981, 0.7445, 0.7786], ["Ba", 0.9011, 0.043, 0.5863], ["Ta", 0.4092, 0.2329, 0.8937], ["O", 0.3307, 0.2335, 0.8367], ["Ta", 0.0034, 0.7513, 0.4827], ["Ta", 0.5334, 0.8916, 0.5309], ["O", 0.8347, 0.7447, 0.4688], ["O", 0.3875, 0.6123, 0.6417], ["O", 0.736, 0.2538, 0.8977], ["O", 0.1222, 0.6134, 0.8892]]}, "structure_after_r2scan": {"lattice_angstrom": [[11.229, 0.0, 0.0], [0.0, 11.229, 0.0], [0.0, 0.0, 32.867]], "sites_fractional": [["Ge", 0.0243, 0.008, 0.4227], ["Ge", 0.2267, 0.214, 0.4195], ["Ge", 0.9687, 0.4872, 0.4257], ["Ge", 0.2503, 0.7733, 0.428], ["Ge", 0.4586, 0.9755, 0.4282], ["Ge", 0.7617, 0.277, 0.42], ["Ge", 0.5256, 0.5018, 0.43], ["Ge", 0.7283, 0.7124, 0.431], ["Ge", 0.3715, 0.1124, 0.3788], ["Ge", 0.3764, 0.6251, 0.3907], ["Ge", 0.8725, 0.1198, 0.3846], ["Ge", 0.8621, 0.6214, 0.3812], ["Si", 0.1239, 0.3793, 0.3875], ["Si", 0.1287, 0.8745, 0.3789], ["Si", 0.6247, 0.3835, 0.3791], ["Si", 0.6421, 0.8915, 0.403], ["Si", 0.248, 0.9948, 0.3376], ["Si", 0.25, 0.5008, 0.3453], ["Si", 0.7431, 0.9931, 0.3449], ["Si", 0.7478, 0.4996, 0.338], ["Ge", 0.0015, 0.2519, 0.3433], ["Ge", 0.9969, 0.7484, 0.3412], ["Ge", 0.4988, 0.2498, 0.341], ["Ge", 0.5092, 0.757, 0.3467], ["Ge", 0.1264, 0.1236, 0.299], ["Ge", 0.3736, 0.3764, 0.299], ["Ge", 0.1264, 0.6236, 0.299], ["Ge", 0.3736, 0.8764, 0.299], ["Ge", 0.6264, 0.1236, 0.299], ["Ge", 0.8736, 0.3764, 0.299], ["Ge", 0.6264, 0.6236, 0.299], ["Ge", 0.8736, 0.8764, 0.299], ["Ge", 0.0014, 0.9986, 0.2553], ["Ge", 0.2486, 0.2514, 0.2553], ["Ge", 0.0014, 0.4986, 0.2553], ["Ge", 0.2486, 0.7514, 0.2553], ["Ge", 0.5014, 0.9986, 0.2553], ["Ge", 0.7486, 0.2514, 0.2553], ["Ge", 0.5014, 0.4986, 0.2553], ["Ge", 0.7486, 0.7514, 0.2553], ["Ge", 0.3736, 0.1236, 0.2126], ["Ge", 0.3736, 0.6236, 0.2126], ["Ge", 0.8736, 0.1236, 0.2126], ["Ge", 0.8736, 0.6236, 0.2126], ["Si", 0.1264, 0.3764, 0.2126], ["Si", 0.1264, 0.8764, 0.2126], ["Si", 0.6264, 0.3764, 0.2126], ["Si", 0.6264, 0.8764, 0.2126], ["Si", 0.2486, 0.9986, 0.1708], ["Si", 0.2486, 0.4986, 0.1708], ["Si", 0.7486, 0.9986, 0.1708], ["Si", 0.7486, 0.4986, 0.1708], ["Ge", 0.0014, 0.2514, 0.1708], ["Ge", 0.0014, 0.7514, 0.1708], ["Ge", 0.5014, 0.2514, 0.1708], ["Ge", 0.5014, 0.7514, 0.1708], ["Ge", 0.1264, 0.1236, 0.1281], ["Ge", 0.3736, 0.3764, 0.1281], ["Ge", 0.1264, 0.6236, 0.1281], ["Ge", 0.3736, 0.8764, 0.1281], ["Ge", 0.6264, 0.1236, 0.1281], ["Ge", 0.8736, 0.3764, 0.1281], ["Ge", 0.6264, 0.6236, 0.1281], ["Ge", 0.8736, 0.8764, 0.1281], ["Ge", 0.9998, 0.9956, 0.0835], ["Ge", 0.2465, 0.2558, 0.0852], ["Ge", 0.0002, 0.5024, 0.0837], ["Ge", 0.2436, 0.755, 0.0824], ["Ge", 0.5027, 0.9959, 0.0848], ["Ge", 0.749, 0.2549, 0.0808], ["Ge", 0.5065, 0.4984, 0.0818], ["Ge", 0.7528, 0.7471, 0.0867], ["Ge", 0.3683, 0.1216, 0.0451], ["Ge", 0.3768, 0.6306, 0.0411], ["Ge", 0.8651, 0.1115, 0.0406], ["Ge", 0.8456, 0.5989, 0.0428], ["Si", 0.1304, 0.3841, 0.0403], ["Si", 0.1177, 0.8754, 0.0361], ["Si", 0.6403, 0.3904, 0.0324], ["Si", 0.643, 0.8814, 0.0455], ["Si", 0.2288, 0.0326, 0.0004], ["Si", 0.2844, 0.4801, 0.0014], ["Si", 0.7626, 0.9814, 0.9912], ["Si", 0.6817, 0.5124, 0.9728], ["Ge", 0.0174, 0.2276, 0.0062], ["Ge", 0.9478, 0.7528, 0.0024], ["Ge", 0.4802, 0.2604, 0.0017], ["Ge", 0.5276, 0.7484, 0.0037], ["O", 0.562, 0.8023, 0.8298], ["Ta", 0.6891, 0.1987, 0.7869], ["O", 0.4991, 0.4032, 0.4736], ["Ta", 0.6553, 0.7362, 0.7298], ["O", 0.8196, 0.5361, 0.9576], ["Ba", 0.0116, 0.2786, 0.5084], ["Ba", 0.1019, 0.106, 0.8162], ["O", 0.972, 0.354, 0.7425], ["O", 0.6042, 0.1839, 0.5326], ["O", 0.0038, 0.5685, 0.4709], ["Ta", 0.8986, 0.2193, 0.7113], ["O", 0.3792, 0.5102, 0.7198], ["O", 0.4998, 0.7562, 0.5614], ["O", 0.4817, 0.7387, 0.7324], ["O", 0.1365, 0.1299, 0.5504], ["Ta", 0.1842, 0.8031, 0.8056], ["Ba", 0.6765, 0.6639, 0.6101], ["O", 0.2532, 0.7164, 0.7032], ["O", 0.8409, 0.1612, 0.7653], ["O", 0.4196, 0.0552, 0.89], ["O", 0.6229, 0.4448, 0.9333], ["O", 0.1768, 0.9201, 0.7684], ["O", 0.2561, 0.3035, 0.9149], ["Ta", 0.2688, 0.06, 0.5721], ["O", 0.3243, 0.2406, 0.4621], ["O", 0.7182, 0.6744, 0.6852], ["O", 0.3965, 0.2311, 0.5388], ["O", 0.6143, 0.9372, 0.9041], ["O", 0.994, 0.9055, 0.4628], ["O", 0.824, 0.4522, 0.8838], ["Ta", 0.4438, 0.1633, 0.7258], ["O", 0.3745, 0.1377, 0.6075], ["O", 0.9971, 0.6892, 0.9534], ["Ba", 0.2215, 0.7902, 0.9271], ["Ta", 0.7012, 0.0706, 0.4893], ["O", 0.8543, 0.1004, 0.5045], ["O", 0.4385, 0.3662, 0.6018], ["O", 0.6852, 0.0715, 0.8276], ["O", 0.873, 0.3669, 0.4464], ["O", 0.6615, 0.2226, 0.4602], ["O", 0.4936, 0.3293, 0.8719], ["Ta", 0.5258, 0.2156, 0.5849], ["Ta", 0.876, 0.7076, 0.8171], ["O", 0.0745, 0.5512, 0.7061], ["Ta", 0.1905, 0.4705, 0.907], ["O", 0.1203, 0.6624, 0.6244], ["O", 0.445, 0.3292, 0.7668], ["O", 0.2477, 0.5402, 0.9565], ["Ta", 0.0583, 0.4906, 0.7582], ["O", 0.9426, 0.5618, 0.7918], ["Ba", 0.2364, 0.7364, 0.5616], ["O", 0.5111, 0.8105, 0.4758], ["O", 0.4054, 0.5394, 0.7991], ["O", 0.9344, 0.2631, 0.9605], ["O", 0.2948, 0.1213, 0.7375], ["O", 0.5485, 0.1179, 0.7685], ["O", 0.3536, 0.9515, 0.5376], ["O", 0.8387, 0.4996, 0.596], ["O", 0.6573, 0.3198, 0.6008], ["Ta", 0.6696, 0.4003, 0.8791], ["O", 0.3119, 0.9965, 0.9612], ["O", 0.7309, 0.9006, 0.6304], ["O", 0.0054, 0.7755, 0.5381], ["Ta", 0.8621, 0.1772, 0.9185], ["O", 0.8716, 0.3245, 0.6659], ["O", 0.6153, 0.639, 0.978], ["O", 0.036, 0.4225, 0.9199], ["Ta", 0.4895, 0.9957, 0.9426], ["O", 0.4944, 0.0486, 0.6879], ["Ta", 0.4729, 0.6545, 0.8393], ["O", 0.6203, 0.0255, 0.9771], ["Ta", 0.345, 0.6518, 0.7482], ["Ta", 0.6607, 0.922, 0.851], ["O", 0.0094, 0.7888, 0.805], ["O", 0.7777, 0.111, 0.6835], ["O", 0.4678, 0.1877, 0.949], ["O", 0.2296, 0.4228, 0.6572], ["O", 0.1786, 0.6306, 0.7749], ["O", 0.5965, 0.5502, 0.8547], ["Ta", 0.3273, 0.3742, 0.8088], ["Ta", 0.1977, 0.5924, 0.6649], ["O", 0.6887, 0.3248, 0.8221], ["O", 0.7122, 0.973, 0.442], ["O", 0.11, 0.1299, 0.4453], ["O", 0.6626, 0.8972, 0.7121], ["O", 0.8225, 0.0421, 0.9477], ["O", 0.171, 0.7376, 0.4741], ["Ta", 0.9369, 0.566, 0.9163], ["O", 0.8067, 0.8553, 0.845], ["O", 0.4997, 0.0627, 0.4744], ["O", 0.6621, 0.9512, 0.5305], ["O", 0.1944, 0.9489, 0.6048], ["O", 0.562, 0.4771, 0.6722], ["O", 0.3527, 0.7534, 0.7997], ["O", 0.1273, 0.1259, 0.9849], ["O", 0.834, 0.8537, 0.9849], ["Ta", 0.5518, 0.4295, 0.7279], ["O", 0.3811, 0.6696, 0.8827], ["O", 0.3234, 0.907, 0.4436], ["O", 0.4374, 0.2975, 0.6886], ["O", 0.1859, 0.385, 0.779], ["O", 0.1867, 0.8853, 0.853], ["O", 0.4694, 0.834, 0.9598], ["O", 0.2649, 0.4565, 0.8546], ["Ba", 0.2025, 0.968, 0.6902], ["O", 0.6637, 0.3031, 0.7359], ["Ta", 0.4005, 0.4313, 0.6508], ["Ta", 0.8198, 0.347, 0.6111], ["Ta", 0.4728, 0.241, 0.4884], ["O", 0.0255, 0.1295, 0.7017], ["O", 0.6001, 0.0981, 0.6168], ["Ta", 0.6619, 0.0065, 0.6652], ["O", 0.9592, 0.1414, 0.8761], ["O", 0.3791, 0.3787, 0.9891], ["O", 0.9047, 0.2463, 0.5784], ["O", 0.637, 0.5958, 0.4506], ["O", 0.6186, 0.5583, 0.7518], ["O", 0.8802, 0.6602, 0.872], ["O", 0.7645, 0.7378, 0.7749], ["Ba", 0.9257, 0.996, 0.571], ["Ta", 0.3894, 0.2226, 0.8948], ["O", 0.3088, 0.2269, 0.8366], ["Ta", 0.9944, 0.7456, 0.484], ["Ta", 0.5088, 0.8771, 0.5248], ["O", 0.8255, 0.7376, 0.473], ["O", 0.3606, 0.5962, 0.639], ["O", 0.7172, 0.2412, 0.9003], ["O", 0.1081, 0.609, 0.8894]]}, "definitions": "The barrier for holes is the channel's valence edge less the insulator's, and that for electrons is the insulator's conduction edge less the channel's. By our own rule, the glass's valence edge passes over one filled level for every 20 anions, which in oxides usually puts it 0.2 to 0.7 eV under the highest, and with nitrogen can put it further. Its conduction edge passes over up to as many empty levels that are spread over fewer than ten atoms.", "run_times": ["r²SCAN and HSE06 on the channel's crystal in our DFT code (8 atoms): 227 s on 16 vCPUs (AMD EPYC).", "melt, quench and vibrations of the glass with PET-MAD, 6 runs (96 atoms): 2,279 to 2,693 s each on 4 vCPUs (AMD EPYC).", "r²SCAN relaxation of the glass in our DFT code, 6 runs (96 atoms): 522 to 779 s each on 16 vCPUs (AMD EPYC, Intel Xeon).", "levels of the glass in our DFT code, once with HSE06 and twice with dielectric-dependent PBE0, 6 runs (96 atoms): 203 to 395 s each on 16 vCPUs (AMD EPYC).", "melt and quench of the insulator on the channel with PET-MAD, 10 runs (216 atoms): 884 to 1,114 s each on 16 vCPUs (AMD EPYC, Intel Xeon).", "r²SCAN relaxation of the stack in our DFT code, 10 runs (216 atoms): 244 to 670 s each on 16 vCPUs (AMD EPYC, Intel Xeon)."]}